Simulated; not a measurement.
{"formula": "Ba2InNpS6", "space_group": "P2_1/c", "property": "magnetic ground state among collinear orders", "method": {"name": "r²SCAN+rVV10", "program": "dft", "known_error": "On compounds of Ce, Yb and the actinides in our tests, it told rightly whether a magnet has a net moment or is an antiferromagnet in 29 of 41, and gave moments to 30 of 43 that have no magnetic order."}, "notes": ["The moments are spins alone, and a site's is that within a sphere whose radius is about 0.4 of its atom's shortest bond.", "A label such as S1 counts that element's sites, in the structure's order.", "The values with spin–orbit coupling rest on a further run, with no atom moved and the spins started along c. All the others leave it out. A small change in an actinide's spin doesn't show that the coupling matters little.", "A partly filled 5f shell has several states in r²SCAN, and a calculation can end in one that is up to 0.1 eV per atom above the lowest, with another gap and another ranking of the magnetic orders.", "The moments on neptunium are the spins alone, without the orbital moment, which opposes the spin and is usually as large or larger. The real moments on neptunium, and their order, may be quite different, or they may vanish.", "r²SCAN puts the filled 5f levels of neptunium too high and the empty ones too low, so the real gap may be much wider than r²SCAN's.", "With spin–orbit coupling a gap in r²SCAN+rVV10 is usually too narrow, so it needn't be nearer the real one than the gap without."], "caution": "Some of these results are doubtful; see the notes after them.", "structure": {"cell": {"a": 7.059, "b": 7.274, "c": 12.315, "beta": 124.64}, "sites": [["Ba", "4e", 0.2327, 0.0594, 0.7485], ["In", "2a", 0, 0, 0], ["Np", "2d", 0.5, 0, 0.5], ["S", "4e", 0.1668, 0.2031, 0.4615], ["S", "4e", 0.2606, 0.7057, 0.4626], ["S", "4e", 0.3242, 0.0083, 0.25]], "relaxed_in": "r²SCAN+rVV10", "starting_structure": "a calculated one from the Alexandria database"}, "values": {"magnetic_order": "ferromagnetic", "kind_of_order_is_decided_in_this_method": true, "net_moment_μB_per_formula_unit": 2.0, "magnetisation_T": 0.09, "site_moments_μB": {"Np": 2.32, "S1": -0.08, "S2": -0.08, "S3": -0.07}, "with_spin_orbit": {"sizes_of_spin_moments_μB": {"Np": 2.13}, "net_spin_moment_μB_per_formula_unit": 1.89}, "without_it_on_the_same_k_points": {"sizes_of_spin_moments_μB": {"Np": 2.32}, "net_spin_moment_μB_per_formula_unit": 2.0}, "list_of_orders": [{"order": "parallel spins", "energy_meV_per_magnetic_atom": 0}, {"order": "spins opposed in none of the Np–Np pairs at 7.06 Å, 1/4 at 7.15 Å and half at 7.27 Å", "energy_meV_per_magnetic_atom": 7.7}, {"order": "spins opposed in all of the Np–Np pairs at 7.06 Å, all at 7.15 Å and none at 7.27 Å", "energy_meV_per_magnetic_atom": 11.4}, {"order": "spins opposed in all of the Np–Np pairs at 7.06 Å, half at 7.15 Å and none at 7.27 Å", "energy_meV_per_magnetic_atom": 12.0}]}, "ground_state": {"method": "r²SCAN+rVV10", "program": "dft", "energy_above_hull_meV_per_atom": 65}, "notes_on_the_results": {"notes": ["By their coarse meshes of k-points, the list's energies can be several meV off.", "This is the lowest state found from ten collinear starts. The list's distances and energies, per Np, are from rougher runs with fewer k-points, on the structure relaxed from parallel spins. With the full k-points, and relaxed only where that promised a gain, the best other state of short period (spins opposed in all of the pairs at 7.06 Å, all at 7.15 Å and none at 7.27 Å) lies 11.7 meV per Np higher. An order that turns over less often, as with two layers up and two down, or unevenly, as with one spin in four, lies closer to parallel spins, at +8.3 meV per Np with the full k-points, but isn't counted as the best other state. The list leaves out further states, from +12.4 up."]}}